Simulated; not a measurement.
{"formula": "Ba8Pd3Pt2", "space_group": "C2/m", "property": "orbital make-up of the electronic states", "method": {"name": "r²SCAN, with Löwdin's projections of the states", "program": "our DFT code", "known_error": "In our tests on 61 crystals, our DFT code and VASP agreed within 0.05 eV on a centre and 1 point on a share nine times in ten, but another choice of orbitals often changes a share by 10 to 60% of itself, and typically moves a centre by 0.1 eV, or by 0.3 for an early metal's d and 0.7 for a metal's p."}, "notes": ["Our DFT code projects the states on free atoms' orbitals, made orthogonal by Löwdin's method, and our own script averages over energy, so counts and shares are approximate.", "A shell's centre is the mean energy of the middle 80% of its filled states, over all its element's atoms, and its marks are the means around their 10% and 90% points. Its count includes its share of the bonds, so a formally empty shell has one too.", "Energies are from the Fermi level, and states are counted down to −12 eV, or −17 for Ba 5p. A shell may have gaps between its marks, so its centre is a mean and needn't be a level. Weight in a distant band can pull a mark far out, and the centre too.", "Densities of states are of both spins, and are converged to about 5%, except beside narrow peaks and in dips. Those at the Fermi level are averaged over about 0.1 eV, so beside a steep edge they take in its tail.", "The rest of the states lies in shells that aren't named, such as most elements' outer s, or in no orbital, as between the atoms. Most metals' empty p shells aren't projected on, so their neighbours' counts and shares take in part of that weight.", "The empty d shell of Ba is projected on for the shares, and not for the counts.", "The d shell of Ba is wide enough to take in part of the neighbours' states, so its weight at the Fermi level can be too high.", "These states are calculated without spin–orbit coupling, which would split Ba 5p and Pt 5d."], "structure": {"cell": {"a": 15.848, "b": 9.188, "c": 7.935, "beta": 109.54}, "sites": [["Ba", "4i", 0.1187, 0, 0.7395], ["Ba", "4i", 0.3751, 0, 0.2808], ["Ba", "8j", 0.128, 0.2375, 0.2679], ["Pd", "2a", 0, 0, 0], ["Pd", "4h", 0, 0.2526, 0.5], ["Pt", "4i", 0.2529, 0, 0.5143]], "relaxed_in": "r²SCAN", "starting_structure": "a calculated one from the Alexandria database"}, "values": {"filled_shells": {"Ba 5p": {"electrons_per_atom": 6.0, "centre_eV": -14.07, "lower_mark_eV": -14.4, "upper_mark_eV": -13.9}, "Pd 4d": {"electrons_per_atom": 9.7, "centre_eV": -2.73, "lower_mark_eV": -3.1, "upper_mark_eV": -2.4}, "Pt 5d": {"electrons_per_atom": 9.5, "centre_eV": -2.76, "lower_mark_eV": -3.1, "upper_mark_eV": -2.5}}, "states_at_the_fermi_level_per_eV_per_atom": 0.49, "mean_states_per_eV_per_atom_in_ranges_from_the_fermi_level": {"−1.5 to 0 eV": 0.37, "−0.3 to 0 eV": 0.48, "0 to 0.3 eV": 0.47, "0 to 1.5 eV": 0.91}, "shares_at_the_fermi_level_percent": {"Ba 5d": 66, "Pd 4d": 1, "Pt 5d": 1, "the rest": 32}, "states_at_the_fermi_level_per_eV_per_atom_of_its_element": {"Ba 5d": 0.52, "Pd 4d": 0.03, "Pt 5d": 0.034}}, "ground_state": {"method": "r²SCAN", "program": "our DFT code", "energy_above_hull_meV_per_atom": 27, "magnetic_order": "none"}, "notes_on_the_results": {"notes": ["Within 1.5 eV of the Fermi level the density of states, per eV and atom and averaged over about 0.1 eV, is highest (1.64) at the upper end of that range. Within 1.5 eV of the Fermi level it is lowest (0.029) at −1.10 eV."]}, "run_times": {"this_property": ["Our DFT code, r²SCAN single point with density of states, 2 runs (13 atoms, 5×5×5 k-mesh, 9×9×9 k-mesh for the density of states): 93 s to 1.9 min each on 16 vCPUs (AMD EPYC).", "Of these, the runs added for the analysis of the shells (methods run: r²SCAN) used 31 vCPU-minutes.", "Of these, the runs added for the analysis of the Fermi level (methods run: r²SCAN) used 25 vCPU-minutes.", "A calculation may also rest on runs that weren't added for it."]}}